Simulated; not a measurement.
{"formula": "WS2", "space_group": "P-6m2", "property": "band gap", "method": {"name": "HSE06, without phonons or spin–orbit coupling, but for the values that name the coupling", "program": "dft", "known_error": "In our tests on 150 semiconductors to which it gave 1 to 4 eV, HSE06 missed the measured gap by 0.3 eV on average, and was up to about 1 eV too narrow in ionic ones."}, "notes": ["The change that spin–orbit coupling makes to the gap is from HSE06 made self-consistent with it.", "In our tests on 16 gaps under 4 eV, HSE06 with the coupling was 0.2 eV narrower than measured on average, and it can be 1 eV narrower in an ionic crystal."], "values": {"band_gap_eV": 1.95, "gap_type": "indirect", "valence_top_at": "A", "conduction_bottom_at": "K", "least_direct_gap_eV": 2.31, "least_direct_gap_at": "H", "band_gap_with_spin_orbit_eV": 1.8, "least_direct_gap_with_spin_orbit_eV": 2.01}, "measured": ["Measured on WS2 (P-6m2): optical gap 2.0 eV (film, 1 layer, photoluminescence).", "Measured on WS2 (P63/mmc): smallest direct gap 2.0 eV (300 K, A exciton transition energy, exciton binding not added).", "Measured on WS2 (P63/mmc): smallest direct gap 1.98 eV (300 K, A exciton transition energy, exciton binding not added)."], "structure": {"cell": {"a": 3.168, "c": 6.833}, "sites": [["W", "1a", 0, 0, 0], ["S", "2h", "1/3", "2/3", 0.2288]], "relaxed_in": "r²SCAN+rVV10", "starting_structure": "a calculated one from the Alexandria database"}, "ground_state": {"method": "r²SCAN+rVV10", "program": "dft", "energy_above_hull_meV_per_atom": 24, "band_gap_eV": 1.49, "band_gap_with_spin_orbit_eV": 1.35, "magnetic_order": "none"}, "notes_on_the_results": {"notes": ["The remaining notes are on the crystal's structure and ground state.", "The crystal lies 24 meV per atom above another structure of this formula, a measured one (COD 9012191) in space group P6_3/mmc."]}, "run_times": {"this_property": ["HSE06 single point with band energies, 2 runs (3 atoms): 6 s (81 k-points, bands at 3 k-points) and 14 s (324 k-points, bands at 2 k-points) on 16 vCPUs (AMD EPYC).", "HSE06+SOC single point with band energies (3 atoms, 81 k-points, bands at 3 k-points): 18 s on 16 vCPUs (AMD EPYC).", "Together these used 10 vCPU-minutes."]}}